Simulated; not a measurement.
{"material": "amorphous B₅₇C₂₅N₁₈ at 1.877 g/cm³", "nominal_atomic_percent": {"B": 57.0, "C": 25.0, "N": 18.0}, "how_its_cells_were_made": "Learned potentials (NEPs) cooled 6 melts of about 100 atoms (starting temperature 3400 to 4100 K) at 7.4 to 130 K/ps, at the stated density. Of several coolings of each, the amorphous one of lowest energy was annealed by the learned potential PET-MAD. The amorphous ones were 5 from NEP89. VASP, in r²SCAN+rVV10 without spin, then relaxed each glass's atoms at 0 K. Springs hindered gas molecules from forming while it was hot. The density is an input. So fast a quench leaves far more dangling bonds than a real film has, and the composition may really crystallise or unmix.", "remarks": ["Some of these results are doubtful; see the notes after them."], "cell": "Number 5 of 5. One cell's values scatter about the glass's.", "atoms_in_the_cell": {"B": 58, "C": 25, "N": 18}, "structure": {"method": "A learned potential's quench, last relaxed in r²SCAN+rVV10 by our DFT code.", "cubic_cell_side_angstrom": 10.143, "positions_angstrom": {"B": [[0.66, 5.9, 8.72], [9.89, 8.01, 1.76], [1.44, 9.75, 0.49], [6.72, 0.96, 9.16], [5.26, 2.02, 2.03], [9.74, 8.26, 5.05], [5.42, 2.86, 8.17], [6.91, 5.11, 1.95], [8.25, 5.56, 9.99], [5.11, 1.26, 5.03], [7.49, 9.87, 1.82], [9.58, 0.65, 5.63], [7.15, 8.58, 4.59], [9.93, 5.59, 4.85], [7.13, 9.73, 0.1], [8.11, 4.21, 3.88], [0.31, 6.6, 0.33], [4.99, 3.41, 4.83], [2.97, 3.86, 0.46], [1.68, 2.26, 1.97], [5.99, 8.08, 6.84], [4.35, 4.76, 6.59], [1.24, 1.85, 6.81], [7.48, 2.23, 5.26], [2.88, 3.2, 8.11], [7.25, 10.12, 6.4], [3.28, 5.23, 4.22], [9.74, 3.13, 5.37], [4.47, 4.99, 2.52], [7.0, 8.26, 2.87], [6.15, 6.23, 8.3], [1.03, 9.43, 6.85], [2.95, 10.09, 2.06], [6.85, 8.52, 9.23], [2.59, 7.41, 3.06], [4.9, 4.74, 0.8], [4.26, 3.4, 1.87], [9.27, 5.72, 2.31], [4.06, 9.91, 3.28], [5.83, 7.43, 1.92], [2.18, 0.39, 8.73], [8.13, 0.29, 3.96], [9.31, 1.59, 2.4], [5.4, 3.36, 3.24], [5.63, 2.96, 0.71], [5.88, 9.2, 1.57], [3.49, 9.06, 4.66], [8.79, 9.25, 0.85], [4.52, 7.32, 6.53], [4.1, 5.19, 8.59], [2.6, 6.23, 0.51], [1.69, 8.06, 8.8], [4.84, 0.42, 1.95], [6.37, 3.97, 9.57], [0.86, 6.89, 6.7], [6.85, 2.39, 2.39], [1.11, 4.36, 6.68], [8.64, 8.81, 3.79]], "C": [[2.75, 2.75, 9.55], [2.53, 1.45, 9.82], [2.74, 4.94, 2.75], [6.15, 2.44, 9.52], [8.05, 0.83, 5.39], [6.98, 5.27, 9.08], [5.56, 5.92, 1.92], [6.97, 3.88, 2.88], [2.1, 6.28, 2.03], [3.57, 7.65, 5.35], [4.29, 3.8, 7.8], [7.88, 1.11, 2.59], [2.8, 8.96, 3.1], [6.05, 1.97, 7.08], [4.66, 6.09, 7.43], [3.12, 6.76, 4.4], [5.91, 2.36, 5.63], [0.12, 9.2, 0.93], [2.26, 0.9, 1.06], [8.42, 8.45, 2.26], [3.64, 5.29, 10.05], [2.62, 3.56, 1.96], [6.68, 0.84, 7.57], [0.4, 6.52, 1.85], [4.34, 0.14, 4.72]], "N": [[1.56, 6.82, 9.64], [9.61, 5.93, 9.5], [4.02, 4.41, 5.23], [1.13, 5.62, 7.4], [1.26, 8.1, 7.43], [0.35, 2.1, 2.37], [0.11, 6.93, 5.44], [2.09, 9.27, 9.42], [8.19, 5.48, 1.31], [0.15, 1.87, 5.87], [0.06, 9.47, 5.78], [6.87, 8.78, 5.95], [1.62, 0.53, 7.4], [1.75, 3.15, 7.18], [6.47, 7.73, 8.2], [9.04, 5.34, 3.7], [8.37, 3.27, 4.92], [0.31, 4.38, 5.49]]}}, "density": {"method": "It's an input.", "g_per_cm3": 1.88}, "pressure": {"method": "The static pressure at that density, in r²SCAN+rVV10 by our DFT code.", "known_error": "It was within 1.5 GPa of VASP's in 19 films. It depends on the quench, and isn't a prediction of a deposited film's stress.", "gpa": -2.8}, "thermal_conductivity": {"method": "Calculated by the harmonic theory of Allen and Feldman, in r²SCAN+rVV10 without spin, by our plane-wave PAW DFT code. That relaxed the cell's atoms again at its volume, to 0.003 eV/Å, and found its force constants by perturbation theory, at 500 eV and the k-point (¼, ¼, ¼). They were interpolated to 4×4×4 wavevectors, with the long-ranged forces of the Born charges. A mode's diffusivity sums its couplings to the others by the heat flux, and we gave that sum's delta function a Gaussian's standard deviation of 2.2 meV, which is four spacings of the lower half of the modes. The modes have Bose–Einstein statistics, and the structure is frozen at every temperature. Anharmonicity, the long free paths of sound waves, any electrons' heat and a film's interfaces are left out.", "known_error": "It failed its check, and can read far too low. For 17 films of silicon nitride, silicon and carbon at room temperature, it gave a median 0.7 of the measured value, and 0.4 to 1.0 for eight in ten. It told them apart no better than one constant does. Hydrogenated silicon came out at a third of the measured value, and a bulk diamond-like carbon at under a tenth. Three carbon films read 0.8 to 1.5 at room temperature, and 0.4 to 0.9 at 100 K.", "cautions": ["Some of these results are doubtful; see the notes after them."], "at_300_k_w_per_m_k": 1.37, "along_x_y_and_z_at_300_k_w_per_m_k": [0.912, 1.77, 1.41], "by_temperature_w_per_m_k": {"100 K": 0.399, "150 K": 0.68, "200 K": 0.946, "250 K": 1.18, "300 K": 1.37, "400 K": 1.64, "500 K": 1.83, "600 K": 1.95}, "notes_on_the_results": {"cautions": ["In this cell, halving or doubling the Gaussian changes the value at 100 K by 11%."]}}, "dielectric_response": {"method": "Perturbation theory in r²SCAN+rVV10 by our DFT code, on a shifted 2×2×2 mesh, with the ions' part from the harmonic modes at Γ. One soft mode can dominate that part in a cell.", "known_error": "These weren't checked against measurements, and defect levels in a quenched cell's gap can inflate them. In 16 cells the electronic constant was a median 7% above that of a method in VASP, and the static one 11%.", "electronic_dielectric_constant": 6.93, "static_dielectric_constant": 10.0, "mean_born_charges_e": {"B": 1.38, "C": -1.48, "N": -2.38}}, "notes_on_the_results": {"remarks": ["1 of the 6 melts ended with crystallites or stacked layers, and is left out."]}, "run_times": ["r²SCAN+rVV10 relaxation, perturbation theory with a field and Allen–Feldman sums in our DFT code (101 atoms): 684 s on 16 vCPUs (AMD EPYC)."]}